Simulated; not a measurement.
{"title": "Solution and diffusion of F in amorphous Ru₅₀Ta₅₀", "host": "amorphous Ru₅₀Ta₅₀", "guest": "F", "method": "Plane-wave PAW DFT in VASP 6.6.1, as means over periodic cells of 100 to 120 atoms that learned potentials quenched. The learned potential PET-MAD-S 1.6 mapped the guest's sites and hops. r²SCAN chose among them, and relaxed the lowest site and the highest saddle. PBEsol and RPBE are single points on those structures, scaled to their own volumes of the host, and may themselves prefer others. The searches, relaxations and vibrations used 400 eV, the k-point (¼, ¼, ¼), Gaussian smearing of 0.15 eV and, for most elements, cheaper PAW files. The final single points used 500 eV, a shifted 2×2×2 mesh and smearing of 0.1 eV, extrapolated to none, with the files F_GW_new, Ru_pv, Ta_pv. Atoms were moved without spin. r²SCAN's final run was repeated from starting moments for the glass alone, and for another structure if that or a rough test of its own gained over 0.01 eV. The lower counts, and the other methods have no spin. r²SCAN favours moments, so a few μB in a cell needn't mean that the real glass is magnetic. The potential's own forces on the glass alone were subtracted from it, and we added weak springs against the glass's rearrangements, which it puts too low. Sites and tops were ranked by DFT's single points, less the potential's estimate of their further relaxation, and it also chose the steps of DFT's relaxations. The highest saddle was converged on DFT's forces, has a negative curvature along its mode, and was relaxed to both sides. The energies of the other sites and tops are r²SCAN's single points at structures that the potential relaxed, and so are too high, and can lie over the converged saddle. The chain's neighbours and jumps are all the potential's, and its sample of places is spread evenly over the potential's ranking.", "lab_check": "This sort of case hasn't been checked against measurements. For H in metallic glasses, the same calculation mostly gave barriers that were too high, by 30 to 80%, and too low a D.", "known_errors": "Six cells with H, O or F were repeated in r²SCAN in four ways: on a 3×3×3 mesh, at 600 eV with more exact PAW files, relaxed on the final settings, and in a second program (our DFT code). The activation energy of diffusion moved by at most 0.08 eV or 6%, and the solution energy by at most 0.03 eV or 14% for H, and 0.11 eV or 3% for O and F. The search can err by more. A harder map, from another seed, changed neither energy in three cells with H. In six with O or F it left the solution energy alone, and changed the activation energy by −7 to +3%, or once by −13% through a fall of the glass's own. In three with Cl it moved the solution energy by −0.9 to +0.2 eV (up to 70%), and the activation energy by −8 to +39%. Relaxing four more sites in DFT gave a lower total energy in 2 of 12 cells with O or F, by 8 and 24% of the activation energy, perhaps through falls of the glass's own. No other guest had these tests. They came before a further search, with the guest in each host atom's place, which a cell names if it had it. Between the cells of one glass, the activation energy of diffusion has a standard deviation of about 15%. The solution energy's is 0.06 eV for H in alloys and 0.2 eV in nitrides and carbides (of a typical 0.4 eV), 0.2 to 0.3 eV for N, O and F (about 10%), 0.3 to 0.4 eV for B, C and Cl (35 to 50%), and 0.2, 0.45 and 0.7 eV for He, S and Ar (about 20%). Br's is 0.7 eV, as large as its typical value. A smaller difference between two hosts may be chance.", "the_host": {"cells": "3 periodic cells with no surface, chosen from four or five for a low energy and no strong Bragg peak, though so small a cell can be partly ordered or demixed. Learned potentials quenched them from the melt (NEP89, under 1 GPa, at about 9 K/ps; PET-MAD-S 1.6 at about 60 and 70 K/ps). The learned PET-MAD-S 1.6 annealed each briefly and kept whichever of 550 or more local disturbances, swaps of unlike atoms among them, lowered it, and r²SCAN relaxed it to about zero stress, in our DFT code, which also gave its density and modulus. Such a glass can still settle further, and a deposited film can be more porous, less pure or crystalline.", "atoms_in_a_cell": {"Ru": 50, "Ta": 50}, "density_g_cm3": 14.5, "rough_bulk_modulus_GPa": 250.0}, "definitions": "The guest is one added, neutral atom in a cell of fixed size. No atom is taken out, so a slow reaction with the film could end lower. Its solution energy is that of the lowest site found, over the glass and one atom's share of F₂ gas, in the same method. The activation energy of permeation is that of the highest saddle on the lowest chain of hops found that repeats without end, in whichever direction is easiest, from the same zero, and can be negative. That of diffusion is the difference of the two. Both are for a dilute guest that has found the lowest site, with no pores, surfaces or other guests, and none of the three includes vibrations. A chain restores the glass once in each period, so any easier way that leaves it changed, as by trading places with its atoms, is missed. Sites at which the potential shows that the glass has had a fall of its own aren't used. Where DFT still finds that the glass's moves at the site or the saddle lower it without the guest, that energy counts from the lower glass. The guest's own damage can hide such a fall, and none is taken out of the total energies of the chain and the other places. Vibrations are the guest's own, harmonic, with the host held, and at the saddle the two highest count. All three can be real there, since the unstable mode also moves the host. A zero-point term is to be added to its energy. D can be off by several orders of magnitude, and by most when cold. It's the chain's mean squared jump times the quantum harmonic rate from the lowest site over the highest saddle, with no tunnelling, no other sites filled and no other saddles. Its mean over the cells is geometric. A partial volume comes from the rise in pressure and the host's rough bulk modulus, and so does the estimated change at a relaxed volume, which isn't included in any value. Neighbours are at most 15% farther than the nearest atom, or 28% once each distance is divided by the sum of the two covalent radii. atoms_near gives the x, y and z from the guest, in Å, of the atoms within 3.4 Å. Charges are Bader's.", "means_over_the_cells": {"solution_energy_eV": {"r²SCAN": -2.21, "PBEsol": -1.89, "RPBE": -1.57}, "activation_energy_of_permeation_eV": {"r²SCAN": -0.44, "PBEsol": -0.2, "RPBE": 0.08}, "activation_energy_of_diffusion_eV": {"r²SCAN": 1.77, "PBEsol": 1.69, "RPBE": 1.65}, "zero-point_terms_eV": {"r²SCAN": {"solution_energy": 0.03, "activation_energy_of_permeation": 0.02, "activation_energy_of_diffusion": -0.01}}, "log10_of_D_in_m²_per_s": {"25 °C": {"r²SCAN": -36.7, "PBEsol": -35.4, "RPBE": -34.6, "spread": 2.1}, "100 °C": {"r²SCAN": -30.7, "PBEsol": -29.6, "RPBE": -29.0, "spread": 1.7}, "400 °C": {"r²SCAN": -20.0, "PBEsol": -19.4, "RPBE": -19.1, "spread": 0.9}}, "log10_of_the_ideal_gas's_pressure_in_bar_that_half_fills_the_lowest_site": {"25 °C": {"r²SCAN": -65.5, "PBEsol": -54.7, "RPBE": -43.7, "spread": 21.8}, "100 °C": {"r²SCAN": -50.6, "PBEsol": -42.0, "RPBE": -33.2, "spread": 17.4}, "400 °C": {"r²SCAN": -24.3, "PBEsol": -19.5, "RPBE": -14.7, "spread": 9.6}}}, "methods_agree_on_the_sign_of": {"solution_energy": true, "activation_energy_of_permeation": false}, "methods'_spread_as_a_%_of_the_activation_energy_of_diffusion": 7, "by_cell": {"cell 1": {"search": "On the potential, 220 starts, 100 shakes of the lower sites and 362 rough paths gave sites at 123 places over 1 Å apart, and 64 saddles. No saddles were found to join 6 of the paths that were refined, which count by their highest points. In its further search for the lowest site, 500 starts had the guest in a host atom's place, and that atom in a hole beside it.", "solution_energy_eV": {"r²SCAN": -2.07, "PBEsol": -1.72, "RPBE": -1.36}, "activation_energy_of_permeation_eV": {"r²SCAN": -0.25, "PBEsol": -0.03, "RPBE": 0.28}, "activation_energy_of_diffusion_eV": {"r²SCAN": 1.81, "PBEsol": 1.69, "RPBE": 1.64}, "r²SCAN": {"lowest_site": {"neighbours_Å": "Ta 2.12, Ta 2.17, Ta 2.21, Ta 2.23", "charge_e": -0.85, "cell's_moment_μB": {"with_the_guest": 0.0, "glass_alone": 0.0}, "wavenumbers_per_cm": "294, 377, 398", "partial_volume_Å³": 8.4, "estimated_change_at_a_relaxed_volume_eV": -0.09, "host's_largest_move_Å": "Ta 0.50", "without_the_guest": "the glass relaxes back", "atoms_near": "Ta 0.96 -0.53 -1.82; Ta 1.74 0.62 1.13; Ta -1.69 -1.42 0.15; Ta -0.83 2.07 -0.08; Ru -0.54 -0.87 2.58; Ru 1.96 -1.96 0.90; Ru -3.07 0.73 -0.11; Ru 0.18 1.97 -2.52; Ta -1.86 0.30 -2.60; Ru 2.28 2.27 -0.72; Ru 0.37 2.14 2.48; Ru -0.76 -2.23 -2.42"}, "highest_saddle": {"neighbours_Å": "Ta 2.09, Ta 2.18, Ta 2.18, Ru 2.20", "charge_e": -0.83, "cell's_moment_μB": {"with_the_guest": 0.0, "glass_alone": 0.0}, "wavenumbers_per_cm": "224, 337, 468", "partial_volume_Å³": 9.9, "estimated_change_at_a_relaxed_volume_eV": -0.11, "host's_largest_move_Å": "Ru 0.75", "without_the_guest": "the glass relaxes back", "atoms_near": "Ta -1.77 -0.93 0.62; Ta 0.05 1.98 -0.91; Ta -0.26 -1.46 -1.60; Ru 1.32 0.86 1.53; Ru 2.19 0.63 -1.31; Ta 2.09 -1.70 0.72; Ru -2.05 0.65 -1.90; Ru -0.02 -3.00 1.17; Ru -2.35 2.28 0.34; Ta 0.14 -0.94 3.17"}, "total_energies_over_the_lowest_site's_on_the_searches'_settings_eV": {"an_even_sample_of_the_places": [["4 Ta", 0.63], ["1 Ru, 3 Ta", 1.07], ["3 Ta", 1.2], ["1 Ru, 3 Ta", 1.39], ["2 Ru, 2 Ta", 1.29], ["1 Ru, 2 Ta", 1.77], ["2 Ru, 3 Ta", 1.8], ["2 Ru, 3 Ta", 2.19], ["2 Ru, 2 Ta", 2.43], ["2 Ru, 2 Ta", 3.19]], "one_period_of_the_chain": [{"from": "2 Ru, 3 Ta", "site_eV": 1.32, "jump_Å": 2.9, "through": "1 Ru, 3 Ta", "converged_saddle_eV": 1.75}, {"from": "2 Ru, 4 Ta", "site_eV": 0.95, "jump_Å": 0.6, "saddle": "none on the potential"}, {"from": "2 Ru, 3 Ta", "site_eV": 0.85, "jump_Å": 1.7, "through": "1 Ru, 2 Ta", "top_eV": 1.71}, {"from": "2 Ru, 3 Ta", "site_eV": 1.76, "jump_Å": 0.4, "through": "2 Ru, 3 Ta", "top_eV": 1.9}, {"from": "2 Ru, 3 Ta", "site_eV": 1.34, "jump_Å": 2.2, "through": "2 Ru, 3 Ta", "top_eV": 1.55}, {"from": "2 Ru, 2 Ta", "site_eV": 0.52, "jump_Å": 1.8, "through": "1 Ru, 2 Ta", "top_eV": 0.89}, {"from": "2 Ru, 2 Ta", "site_eV": 0.8, "jump_Å": 1.8, "through": "2 Ru, 3 Ta", "top_eV": 1.43}, {"from": "2 Ru, 2 Ta", "site_eV": 1.05, "jump_Å": 1.0, "saddle": "none on the potential"}, {"from": "1 Ru, 3 Ta", "site_eV": 1.23, "jump_Å": 1.1, "through": "1 Ru, 4 Ta", "top_eV": 1.4}, {"from": "1 Ru, 3 Ta", "site_eV": 1.36, "jump_Å": 1.4, "through": "2 Ru, 3 Ta", "top_eV": 1.58}, {"from": "2 Ru, 3 Ta", "site_eV": 1.52, "jump_Å": 2.0, "through": "1 Ru, 3 Ta", "top_eV": 1.55}, {"from": "1 Ru, 3 Ta", "site_eV": 1.04, "jump_Å": 1.0, "through": "1 Ru, 2 Ta", "top_eV": 1.09}, {"from": "1 Ru, 3 Ta", "site_eV": 1.15, "jump_Å": 1.5, "through": "1 Ru, 3 Ta", "converged_saddle_eV": 1.65}, {"from": "2 Ru, 3 Ta", "site_eV": 1.8, "jump_Å": 1.4, "through": "1 Ru, 4 Ta", "top_eV": 1.82}, {"from": "1 Ru, 3 Ta", "site_eV": 1.52, "jump_Å": 0.9, "through": "1 Ru, 3 Ta", "top_eV": 1.57}]}}}, "cell 2": {"search": "On the potential, 220 starts, 100 shakes of the lower sites and 381 rough paths gave sites at 109 places over 1 Å apart, and 77 saddles. No saddles were found to join 17 of the paths that were refined, which count by their highest points. In its further search for the lowest site, 500 starts had the guest in a host atom's place, and that atom in a hole beside it.", "solution_energy_eV": {"r²SCAN": -2.02, "PBEsol": -1.68, "RPBE": -1.45}, "activation_energy_of_permeation_eV": {"r²SCAN": -0.36, "PBEsol": -0.2, "RPBE": 0.15}, "activation_energy_of_diffusion_eV": {"r²SCAN": 1.66, "PBEsol": 1.48, "RPBE": 1.59}, "r²SCAN": {"lowest_site": {"neighbours_Å": "Ta 2.09, Ta 2.14, Ta 2.19", "charge_e": -0.84, "cell's_moment_μB": {"with_the_guest": 0.0, "glass_alone": 0.0}, "wavenumbers_per_cm": "132, 365, 421", "partial_volume_Å³": 11.0, "estimated_change_at_a_relaxed_volume_eV": -0.14, "host's_largest_move_Å": "Ta 0.73", "without_the_guest": "the glass relaxes to another state, at +0.07 eV on the searches' settings", "atoms_near": "Ta -1.71 0.26 1.17; Ta 1.61 0.85 1.13; Ta -0.07 -1.65 -1.44; Ru 2.57 -0.46 -1.14; Ta 0.13 2.65 -1.26; Ta -2.30 0.76 -1.90; Ta 0.02 -2.32 2.21; Ru 0.53 0.12 -3.21; Ru -2.39 -2.04 1.01; Ru 2.61 -1.52 1.39"}, "highest_saddle": {"neighbours_Å": "Ta 2.08, Ta 2.08, Ta 2.17, Ta 2.57, Ta 2.63", "charge_e": -0.85, "cell's_moment_μB": {"with_the_guest": 0.0, "glass_alone": 0.0}, "wavenumbers_per_cm": "108i, 317, 540", "partial_volume_Å³": 9.9, "estimated_change_at_a_relaxed_volume_eV": -0.12, "host's_largest_move_Å": "Ta 0.77", "without_the_guest": "the glass relaxes back", "atoms_near": "Ta -0.90 -1.25 1.40; Ta 1.02 0.44 -1.76; Ta -1.05 1.85 0.40; Ta 2.02 0.48 1.52; Ta -0.05 -2.33 -1.22; Ru 2.41 -1.71 -0.73; Ta -2.34 -0.32 -1.97; Ru -0.66 0.86 2.96; Ru 1.54 2.79 -0.12; Ru -0.43 2.37 -2.18"}, "total_energies_over_the_lowest_site's_on_the_searches'_settings_eV": {"an_even_sample_of_the_places": [["2 Ta", 0.95], ["2 Ru, 3 Ta", 0.8], ["4 Ta", 0.96], ["1 Ru, 3 Ta", 1.21], ["2 Ru, 2 Ta", 1.84], ["2 Ru, 3 Ta", 1.7], ["1 Ru, 3 Ta", 1.75], ["2 Ru, 2 Ta", 2.13], ["3 Ru, 3 Ta", 2.52], ["2 Ru, 2 Ta", 2.51]], "one_period_of_the_chain": [{"from": "4 Ta", "site_eV": 0.5, "jump_Å": 2.6, "through": "3 Ta", "converged_saddle_eV": 1.79}, {"from": "4 Ta", "site_eV": 1.07, "jump_Å": 1.6, "through": "3 Ta", "top_eV": 1.64}, {"from": "1 Ru, 4 Ta", "site_eV": 1.06, "jump_Å": 1.3, "through": "1 Ru, 3 Ta", "top_eV": 0.99}, {"from": "4 Ta", "site_eV": 0.54, "jump_Å": 2.2, "through": "5 Ta", "rough_path's_top_eV": 0.59}, {"from": "1 Ru, 3 Ta", "site_eV": 0.7, "jump_Å": 0.0, "through": "1 Ru, 3 Ta", "top_eV": 0.55}, {"from": "1 Ru, 3 Ta", "site_eV": 0.44, "jump_Å": 2.4, "through": "1 Ru, 2 Ta", "top_eV": 1.67}, {"from": "1 Ru, 4 Ta", "site_eV": 0.59, "jump_Å": 0.1, "through": "1 Ru, 4 Ta", "top_eV": 0.64}, {"from": "1 Ru, 4 Ta", "site_eV": 0.86, "jump_Å": 1.3, "through": "3 Ta", "top_eV": 1.03}, {"from": "4 Ta", "site_eV": 0.9, "jump_Å": 0.2, "through": "4 Ta", "top_eV": 0.78}, {"from": "4 Ta", "site_eV": 0.69, "jump_Å": 1.7, "through": "4 Ta", "top_eV": 0.96}, {"from": "5 Ta", "site_eV": 0.72, "jump_Å": 1.9, "through": "3 Ta", "top_eV": 1.44}, {"from": "4 Ta", "site_eV": 0.69, "jump_Å": 2.3, "through": "5 Ta", "top_eV": 1.41}]}}}, "cell 3": {"search": "On the potential, 220 starts, 100 shakes of the lower sites and 401 rough paths gave sites at 113 places over 1 Å apart, and 34 saddles. No saddles were found to join 13 of the paths that were refined, which count by their highest points. In its further search for the lowest site, 500 starts had the guest in a host atom's place, and that atom in a hole beside it.", "solution_energy_eV": {"r²SCAN": -2.54, "PBEsol": -2.27, "RPBE": -1.89}, "activation_energy_of_permeation_eV": {"r²SCAN": -0.71, "PBEsol": -0.37, "RPBE": -0.18}, "activation_energy_of_diffusion_eV": {"r²SCAN": 1.84, "PBEsol": 1.91, "RPBE": 1.71}, "r²SCAN": {"lowest_site": {"neighbours_Å": "Ta 2.09, Ta 2.20, Ta 2.30, Ta 2.42", "charge_e": -0.85, "cell's_moment_μB": {"with_the_guest": 0.0, "glass_alone": 0.0}, "wavenumbers_per_cm": "214, 296, 427", "partial_volume_Å³": 7.1, "estimated_change_at_a_relaxed_volume_eV": -0.07, "host's_largest_move_Å": "Ta 0.40", "without_the_guest": "the glass relaxes back", "atoms_near": "Ta 0.29 1.36 -1.56; Ta 0.19 -2.12 -0.54; Ta -2.19 0.55 0.41; Ta 1.24 0.58 2.00; Ru -1.10 -0.08 2.75; Ru -2.17 -1.29 -1.63; Ru 2.87 -0.92 0.41; Ru -1.92 -2.14 1.23; Ru 2.21 2.23 0.08; Ru 0.78 -2.11 2.24; Ta -0.28 2.97 1.31"}, "highest_saddle": {"neighbours_Å": "Ta 2.07, Ta 2.08, Ru 2.18", "charge_e": -0.81, "cell's_moment_μB": {"with_the_guest": 0.0, "glass_alone": 0.0}, "wavenumbers_per_cm": "107i, 348, 481", "partial_volume_Å³": 9.3, "estimated_change_at_a_relaxed_volume_eV": -0.11, "host's_largest_move_Å": "Ru 1.31", "without_the_guest": "the glass relaxes to another state, at -0.02 eV on the searches' settings", "atoms_near": "Ta -1.65 -1.04 0.71; Ta 1.55 -0.73 -1.17; Ru -0.68 1.86 0.92; Ta -1.05 1.84 -1.79; Ta 1.97 1.54 1.37; Ru 1.27 -1.93 1.77; Ru -0.09 -3.01 -0.46; Ru 1.52 2.60 -1.00; Ta -0.77 -1.63 -2.74"}, "total_energies_over_the_lowest_site's_on_the_searches'_settings_eV": {"an_even_sample_of_the_places": [["2 Ru, 2 Ta", 0.85], ["1 Ru, 3 Ta", 1.16], ["4 Ta", 2.01], ["1 Ru, 3 Ta", 2.35], ["4 Ta", 1.74], ["1 Ru, 4 Ta", 1.8], ["2 Ru, 2 Ta", 2.31], ["1 Ru, 3 Ta", 2.43], ["3 Ru, 1 Ta", 3.15], ["3 Ru, 2 Ta", 3.47]], "one_period_of_the_chain": [{"from": "4 Ta", "site_eV": 2.02, "jump_Å": 2.8, "through": "1 Ru, 2 Ta", "converged_saddle_eV": 1.77}, {"from": "1 Ru, 2 Ta", "site_eV": 1.83, "jump_Å": 1.9, "through": "1 Ru, 2 Ta", "top_eV": 2.42}, {"from": "1 Ru, 3 Ta", "site_eV": 1.93, "jump_Å": 2.6, "through": "1 Ru, 3 Ta", "rough_path's_top_eV": 1.99}, {"from": "4 Ta", "site_eV": 0.53, "jump_Å": 0.8, "through": "5 Ta", "top_eV": 0.57}, {"from": "4 Ta", "site_eV": 0.52, "jump_Å": 2.6, "through": "3 Ta", "top_eV": 1.48}, {"from": "4 Ta", "site_eV": 0.55, "jump_Å": 1.4, "through": "3 Ta", "top_eV": 0.81}, {"from": "4 Ta", "site_eV": 0.74, "jump_Å": 3.5, "through": "4 Ta", "rough_path's_top_eV": 1.76}]}}}}, "run_times": ["r²SCAN relaxation of the glass alone, in VASP, 3 runs (100 atoms): 565 to 875 s each on 16 vCPUs (AMD EPYC, Intel Xeon).", "a map of the guest's sites and hops on the learned potential PET-MAD-S 1.6, 3 runs (101 atoms): 4,744 to 6,382 s each on 32 vCPUs (AMD EPYC, Intel Xeon).", "r²SCAN single points, relaxations and vibrations at the guest's sites, in VASP, 5 runs (101 atoms): 823 to 4,038 s each on 32 vCPUs (AMD EPYC, Intel Xeon).", "final r²SCAN single point without spin, in VASP, 10 runs (100 to 101 atoms): 1,284 to 2,127 s each on 32 vCPUs (AMD EPYC, Intel Xeon).", "final r²SCAN single point with spin, in VASP, 3 runs (100 atoms): 2,612 to 4,327 s each on 32 vCPUs (AMD EPYC, Intel Xeon).", "r²SCAN single points with and without spin, in VASP, 7 runs (101 atoms): 616 to 1,254 s each on 16 vCPUs (AMD EPYC).", "final PBEsol single point without spin, in VASP, 10 runs (100 to 101 atoms): 452 to 816 s each on 32 vCPUs (AMD EPYC, Intel Xeon).", "final RPBE single point without spin, in VASP, 10 runs (100 to 101 atoms): 551 to 981 s each on 32 vCPUs (AMD EPYC, Intel Xeon).", "r²SCAN relaxation of the glass with its guest taken out, in VASP, 11 runs (100 atoms): 609 to 1,722 s each on 16 vCPUs (AMD EPYC, Intel Xeon).", "r²SCAN single points, saddles and vibrations along the guest's chains of hops, in VASP, 3 runs (101 atoms): 7,924 to 11,092 s each on 32 vCPUs (AMD EPYC, Intel Xeon).", "the guest in the host's atoms' places, on the learned potential PET-MAD-S 1.6, 3 runs (101 atoms): 699 to 1,038 s each on 32 vCPUs (AMD EPYC).", "r²SCAN single points of the guest's gas or crystal, in VASP (2 atoms): 250 s on 16 vCPUs (Intel Xeon).", "PBEsol single points of the guest's gas or crystal, in VASP (2 atoms): 228 s on 16 vCPUs (AMD EPYC).", "RPBE single points of the guest's gas or crystal, in VASP (2 atoms): 241 s on 16 vCPUs (AMD EPYC)."]}